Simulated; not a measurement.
{"material": "amorphous Hf₈₃Pb₁₂Si₅ oxide", "family": "optical oxide films and glasses", "design": {"base": "Hf", "second": "Si", "second_percent": 5, "third": "Pb", "third_percent": 12, "fourth": null, "fourth_percent": 0}, "nominal_atomic_percent": {"Hf": 28.82, "O": 65.28, "Pb": 4.17, "Si": 1.74}, "method": "One cell of this glass, which learned potentials quenched from the melt and DFT then relaxed. One cell's values scatter about the glass's. Springs kept the hot anions from pairing. So fast a quench leaves more disorder than a real glass has, and the composition may really crystallise or unmix. VASP then calculated the cells in r²SCAN+rVV10 at one k-point, without spin. A cell counts as relaxed if no force is over 0.15 eV/Å. A learned potential proposes how the ions follow a strain or a field, and directions in which it slides are pinned. That can leave one cell's modulus a fifth too high. The moduli are Voigt's averages, an upper bound. Neighbours are counted within 1.32 times the cation's usual distance to its three nearest anions, and their means are over the cations. The mean bond length averages each kind of bond's median. The formation energy is from the elements' crystals and molecules, whose runs had their own cutoff and k-meshes, with no correction. The electrons' responses are plain r²SCAN's. The spectrum is of independent electrons on a finer mesh, with the empty bands raised by HSE06's shift. Tauc's line is fitted where α is 30,000 to 200,000 per cm, and no gap is given where it ends well below the cells' lowest transitions. The index is at 633 nm, from ε∞ in a finite field, with that spectrum's dispersion.", "check_against_measurements": {"summary": "Against measurements on dense films and bulk glasses of oxides and oxynitrides, this method's mean error, and its root-mean-square error in a change, were: density 1% low and 5% (45 cases); Young's modulus 18% low and 21% (29 cases); index 1% high and 3% (34 cases); dielectric constant κ 3% low and 37% (76 cases); Tauc gap 13% low and 23% (31 cases, and 1 with no value). Over amorphous materials of all sorts, they were 1% high and 2% for 50 bond lengths, and 1% high and 13% for 53 coordination numbers. No formation energy or thermal conductivity was compared.", "properties": {"density": {"bar": "met", "least_change_taken_as_resolved": "12%"}, "Young's modulus": {"bar": "missed, with an error in a change of 21% (23% among films), against a bar of 11% and 64% for predicting no change", "least_change_taken_as_resolved": "26%"}, "refractive index": {"bar": "missed, with an error in a change of 4.1% among films, against a bar of 3.5% and 19% for predicting no change", "least_change_taken_as_resolved": "7%"}, "dielectric constant κ": {"bar": "missed, with an error in a change of 37% (45% among films), against a bar of 15% and 90% for predicting no change", "least_change_taken_as_resolved": "57%"}, "Tauc gap": {"bar": "missed, with an error in a change of 23%, against a bar of 9% and 39% for predicting no change", "least_change_taken_as_resolved": "26%"}, "mean bond length": {"bar": "missed, with an error in a change of 2.7% among films, against a bar of 2% and 22% for predicting no change", "least_change_taken_as_resolved": "4%"}, "mean coordination number": {"bar": "missed, with an error in a change of 13% (15% among films), against a bar of 10% and 69% for predicting no change", "least_change_taken_as_resolved": "17%"}}}, "atoms_in_the_cell": {"Hf": 29, "O": 66, "Pb": 4, "Si": 2}, "density_g_per_cm3": 9.197, "youngs_modulus_gpa": 127.271, "mean_coordination": 6.143, "mean_bond_length_angstrom": 2.133, "formation_energy_ev_per_atom": -3.49, "bulk_modulus_gpa": 108.283, "shear_modulus_gpa": 48.796, "failures": [], "structure_from_the_learned_potential": {"cubic_cell_side_angstrom": 10.904, "positions_angstrom": {"Hf": [[0.864, 0.124, 9.536], [10.163, 2.201, 7.564], [6.625, 3.953, 0.7], [10.266, 3.256, 10.703], [10.279, 5.607, 6.985], [0.78, 10.562, 5.987], [3.603, 9.541, 0.135], [0.752, 3.118, 4.501], [7.662, 0.335, 6.267], [9.73, 9.018, 7.859], [7.972, 2.189, 2.825], [4.73, 0.535, 2.527], [8.519, 6.303, 9.528], [7.362, 3.324, 8.358], [4.654, 1.428, 9.657], [3.128, 8.647, 3.327], [0.007, 7.876, 4.133], [8.603, 0.495, 10.838], [8.001, 10.033, 3.093], [5.751, 7.41, 1.538], [1.567, 5.588, 1.718], [4.253, 3.421, 3.399], [9.215, 5.013, 3.653], [1.253, 7.36, 9.86], [3.319, 9.077, 7.43], [9.503, 7.883, 1.086], [6.237, 9.354, 8.907], [4.033, 1.506, 6.192], [5.742, 8.397, 5.02]], "O": [[8.517, 9.602, 0.827], [0.635, 1.163, 4.61], [10.478, 8.811, 5.889], [3.762, 2.251, 8.013], [6.843, 7.404, 8.949], [1.072, 9.411, 7.896], [3.19, 4.89, 2.622], [4.659, 0.37, 0.479], [4.182, 10.304, 9.019], [10.539, 6.099, 5.098], [7.779, 4.375, 2.403], [1.399, 9.487, 4.22], [1.752, 7.02, 3.414], [4.746, 9.849, 3.881], [0.037, 3.643, 6.283], [6.183, 2.661, 9.884], [9.003, 2.205, 9.278], [9.931, 9.197, 2.912], [10.018, 7.844, 9.837], [3.045, 10.234, 2.037], [9.112, 7.101, 7.609], [3.136, 7.815, 8.998], [0.94, 1.07, 7.711], [8.032, 5.081, 5.286], [7.121, 4.851, 9.805], [6.868, 0.157, 9.767], [9.798, 5.163, 10.801], [1.621, 9.402, 10.504], [2.131, 5.725, 10.622], [6.155, 4.327, 7.127], [8.216, 2.262, 6.83], [10.679, 1.161, 0.069], [9.17, 0.726, 2.171], [5.944, 6.601, 5.896], [1.255, 3.413, 0.798], [4.738, 1.6, 4.275], [9.557, 2.994, 3.84], [3.775, 3.154, 10.665], [2.88, 10.811, 6.31], [5.46, 5.56, 0.892], [5.809, 0.908, 6.854], [6.922, 8.296, 2.915], [0.62, 7.313, 0.982], [7.826, 6.963, 0.539], [8.322, 2.566, 0.726], [6.689, 0.333, 2.15], [5.76, 2.727, 2.123], [9.629, 6.77, 2.811], [2.369, 1.164, 10.518], [4.694, 7.215, 3.574], [0.41, 4.545, 3.056], [3.666, 7.909, 1.405], [7.824, 0.899, 4.369], [2.764, 3.092, 4.968], [0.831, 6.239, 8.135], [3.381, 8.181, 5.596], [7.858, 9.682, 7.694], [3.103, 2.06, 2.13], [9.829, 10.442, 9.364], [5.307, 8.998, 7.066], [7.439, 9.484, 5.075], [0.403, 3.278, 9.011], [5.479, 8.621, 10.785], [8.984, 4.583, 8.137], [9.775, 0.232, 6.668], [5.499, 4.395, 4.6]], "Pb": [[3.344, 5.978, 5.058], [0.518, 0.164, 2.377], [5.075, 6.102, 9.315], [2.388, 4.241, 8.716]], "Si": [[2.586, 2.463, 0.623], [6.47, 5.089, 5.721]]}}, "structure_relaxed_by_dft": {"cubic_cell_side_angstrom": 10.872, "positions_angstrom": {"Hf": [[0.857, 0.129, 9.507], [10.141, 2.202, 7.534], [6.605, 3.938, 0.696], [10.231, 3.256, 10.679], [10.224, 5.588, 6.944], [0.775, 10.531, 5.954], [3.578, 9.493, 0.129], [0.757, 3.117, 4.476], [7.631, 0.344, 6.261], [9.695, 8.993, 7.83], [7.945, 2.192, 2.825], [4.728, 0.525, 2.507], [8.479, 6.282, 9.481], [7.339, 3.292, 8.342], [4.673, 1.391, 9.606], [3.121, 8.62, 3.325], [0.009, 7.851, 4.114], [8.566, 0.508, 10.805], [7.987, 10.012, 3.09], [5.744, 7.384, 1.537], [1.572, 5.578, 1.698], [4.256, 3.399, 3.396], [9.198, 5.002, 3.643], [1.229, 7.333, 9.825], [3.287, 9.054, 7.404], [9.46, 7.852, 1.077], [6.208, 9.315, 8.868], [4.003, 1.525, 6.175], [5.749, 8.38, 5.014]], "O": [[8.5, 9.581, 0.807], [0.627, 1.168, 4.593], [10.456, 8.775, 5.874], [3.712, 2.24, 8.003], [6.813, 7.374, 8.916], [1.084, 9.387, 7.875], [3.173, 4.865, 2.643], [4.631, 0.369, 0.467], [4.162, 10.256, 8.986], [10.54, 6.07, 5.063], [7.747, 4.367, 2.413], [1.398, 9.462, 4.201], [1.75, 6.996, 3.385], [4.749, 9.815, 3.87], [0.063, 3.637, 6.265], [6.176, 2.647, 9.877], [8.973, 2.199, 9.251], [9.903, 9.18, 2.896], [9.967, 7.835, 9.799], [3.032, 10.196, 2.03], [9.065, 7.08, 7.573], [3.132, 7.805, 9.006], [0.94, 1.059, 7.673], [8.05, 5.073, 5.318], [7.107, 4.824, 9.783], [6.814, 0.17, 9.722], [9.794, 5.183, 10.783], [1.593, 9.37, 10.478], [2.137, 5.711, 10.581], [6.131, 4.299, 7.11], [8.209, 2.262, 6.799], [10.64, 1.174, 0.084], [9.144, 0.731, 2.165], [5.937, 6.581, 5.881], [1.259, 3.412, 0.789], [4.737, 1.579, 4.265], [9.533, 2.983, 3.85], [3.782, 3.147, 10.625], [2.875, 10.779, 6.286], [5.426, 5.54, 0.887], [5.791, 0.95, 6.899], [6.92, 8.275, 2.909], [0.608, 7.298, 0.981], [7.767, 6.939, 0.542], [8.314, 2.581, 0.729], [6.684, 0.33, 2.112], [5.745, 2.704, 2.119], [9.587, 6.761, 2.808], [2.349, 1.157, 10.491], [4.696, 7.19, 3.567], [0.392, 4.526, 3.02], [3.643, 7.864, 1.4], [7.774, 0.906, 4.36], [2.775, 3.061, 4.987], [0.801, 6.24, 8.101], [3.35, 8.155, 5.577], [7.827, 9.651, 7.677], [3.1, 2.054, 2.13], [9.792, 10.432, 9.332], [5.285, 8.993, 7.025], [7.446, 9.46, 5.074], [0.403, 3.256, 8.982], [5.46, 8.593, 10.756], [8.96, 4.559, 8.122], [9.736, 0.215, 6.643], [5.529, 4.372, 4.572]], "Pb": [[3.349, 5.944, 5.039], [0.532, 0.172, 2.329], [5.004, 6.074, 9.327], [2.4, 4.198, 8.67]], "Si": [[2.59, 2.459, 0.616], [6.473, 5.071, 5.716]]}}, "run_times": ["melt and quench on the learned potential PET-MAD-S 1.6 (with VASP's single points, to correct its pressure), 6 runs (100 to 101 atoms): 3,906 to 8,956 s each on 4 vCPUs (AMD EPYC, Intel Xeon).", "r²SCAN+rVV10 relaxation in VASP, 6 runs (100 to 101 atoms): 394 to 1,615 s each on 16 vCPUs (AMD EPYC, Intel Xeon).", "r²SCAN response to a field in VASP, 4 runs (100 to 101 atoms): 1,099 to 2,456 s each on 16 vCPUs (AMD EPYC, Intel Xeon).", "r²SCAN+rVV10 force constants in VASP, 4 runs (100 to 101 atoms): 523 to 1,392 s each on 16 vCPUs (AMD EPYC, Intel Xeon).", "r²SCAN+rVV10 elastic constants in VASP, 6 runs (100 to 101 atoms): 1,023 to 1,845 s each on 16 vCPUs (AMD EPYC).", "HSE06 levels in VASP, 4 runs (100 to 101 atoms): 313 to 483 s each on 16 vCPUs (AMD EPYC, Intel Xeon).", "r²SCAN optical spectrum in VASP, 4 runs (100 to 101 atoms): 576 to 1,208 s each on 16 vCPUs (AMD EPYC, Intel Xeon)."]}